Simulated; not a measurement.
{"formula": "RbH2PO4", "space_group": "Fdd2", "property": "relaxed structure and formation energy", "method": {"name": "r²SCAN", "program": "dft", "known_error": "On oxides and halides in our tests, it missed measured formation enthalpies by 0.07 eV per atom and volumes by 1% on average. Its competing phases and elements may have used one too. Put on one zero, their energies agreed within 0.13 meV per atom in nine of ten, but about one magnetic run in fifty ended in another state."}, "notes": ["A learned potential took the relaxation's first steps, and DFT finished it. No distortion of lower symmetry was looked for, except any that an order of spins or orbitals brings, so the crystal may be unstable against one.", "The hull is built from a list of measured and predicted phases of these elements, in the same method. Most of those were relaxed by a learned potential and then loosely by DFT, which in a few left the potential's cell as it was.", "The formation energy leaves out zero-point energy, which matters with so much hydrogen.", "A label such as O1 counts that element's sites, in the structure's order.", "The gap in r²SCAN is typically 20 to 30% too narrow, by our tests."], "caution": "Some of these results are doubtful; see the notes after them.", "structure": {"cell": {"a": 10.739, "b": 10.878, "c": 7.285}, "sites": [["Rb", "8a", 0, 0, 0], ["H", "16b", 0.0708, 0.2095, 0.6346], ["P", "8a", 0, 0, 0.5187], ["O", "16b", 0.0289, 0.3856, 0.1287], ["O", "16b", 0.1138, 0.0288, 0.3873]], "relaxed_in": "r²SCAN", "before_relaxation": {"source": "a calculated one from the Materials Project", "space_group": "Fdd2", "cell": {"a": 10.707, "b": 10.758, "c": 7.223}, "sites": [["Rb", "8a", 0, 0, 0], ["H", "16b", 0.0691, 0.209, 0.6329], ["P", "8a", 0, 0, 0.5167], ["O", "16b", 0.0289, 0.3848, 0.1276], ["O", "16b", 0.1137, 0.0288, 0.3855]]}}, "values": {"formation_energy_eV_per_atom": -1.96, "energy_above_hull_meV_per_atom": 0, "cohesive_energy_eV_per_atom": 4.48, "band_gap_eV": 6.03, "gap_is_direct": true, "least_direct_gap_eV": 6.03, "density_g_per_cm3": 2.85, "volume_Å3_per_atom": 13.3, "magnetic_order": "none", "dimensions_of_bonding": 3, "is_polar": true, "nearest_neighbours_Å": {"H–O": 1.03, "P–O": 1.51, "Rb–O": 2.93}, "neighbours": {"Rb": "8 O (2 at 2.93, 4 at 2.99 and 2 at 3.09 Å)", "H": "1 O at 1.03 Å, facing 1 O at 1.49 Å (O–H···O 177°)", "P": "4 O (2 at 1.51 and 2 at 1.58 Å)", "O1": "1 H at 1.49 Å (bonded to another atom), 1 P at 1.51 Å and 2 Rb at 2.93 and 2.99 Å", "O2": "1 H at 1.03 Å, 1 P at 1.58 Å and 2 Rb at 2.99 and 3.09 Å"}, "lowest_mixture_of_other_formulas": [{"formula": "Rb3(H3PO4)2(HPO4)(H2PO4)", "space_group": "Cc", "share_of_atoms": 0.667, "formation_energy_eV_per_atom": -1.876, "structure_is_from": "the Materials Project"}, {"formula": "Rb3H3P2O8", "space_group": "C2/m", "share_of_atoms": 0.333, "formation_energy_eV_per_atom": -2.074, "structure_is_from": "OQMD"}], "energy_above_that_mixture_meV_per_atom": -17}, "measured": ["Measured on RbH2PO4 (I-42d): density 2.805 g/cm³ (single crystal).", "Measured on RbH2PO4 (tetragonal, I-42d): density 2.8 g/cm³ (single crystal, 298 K).", "Measured on RbH2PO4 (I-42d): formation enthalpy -1562.9 kJ/mol (298 K).", "Measured on RbH2PO4 (I-42d): formation enthalpy -1569.7 kJ/mol (298 K).", "Measured: volume 13.04 Å³/atom (diffraction)."], "notes_on_the_results": {"notes": ["The formation energy is relative to bcc Rb, H₂ molecules, black P (measured enthalpies start from red P or else from white P, which lies higher) and O₂ molecules.", "Another structure of this formula, one from the Materials Project in space group P2_1/c, lies 3 meV per atom above the crystal, which counts as a tie, and has nearly the same volume.", "The relaxed crystal is itself among the listed phases, one from the Materials Project, and the Materials Project or the COD lists a sample in its space group.", "No moments survive from a start with parallel spins.", "The band gap is direct, at Γ."]}, "run_times": {"relaxation_and_ground_state": ["r²SCAN single point, 2 runs (16 atoms): 17 s (192 k-points) and 38 s (45 k-points, spin-polarised) on 4 vCPUs (Intel Xeon).", "r²SCAN relaxation (16 atoms, 45 k-points, 6 steps): 24 s on 4 vCPUs (Intel Xeon).", "r²SCAN single point with band energies, 2 runs (16 atoms, 45 k-points): 19 s (bands at 11 k-points) and 34 s (bands at 57 k-points) on 4 vCPUs (Intel Xeon).", "Together these used 8.8 vCPU-minutes."]}}